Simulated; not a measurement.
{"formula": "Hg4CdS5", "space_group": "P3m1", "property": "Pockels effect", "method": {"name": "r²SCAN perturbation theory for χ⁽²⁾, the Raman tensors and the Born charges, and r²SCAN+rVV10 finite displacements for the vibrations at Γ, in a clamped cell at 0 K and at low optical frequency", "program": "The DFT code, with our own scripts for combining those by Veithen, Gonze and Ghosez's formula", "known_error": "The error of these figures isn't known, since our tests against measurement counted no such run."}, "caution": "Some of these results are doubtful; see the notes after them.", "structure": {"cell": {"a": 4.165, "c": 33.946}, "sites": [["Hg", "1a", 0, 0, 0], ["Hg", "1a", 0, 0, 0.1988], ["Hg", "1a", 0, 0, 0.3979], ["Hg", "1a", 0, 0, 0.5987], ["Hg", "1a", 0, 0, 0.7994], ["Hg", "1b", "1/3", "2/3", 0.4984], ["Hg", "1b", "1/3", "2/3", 0.6991], ["Hg", "1b", "1/3", "2/3", 0.8998], ["Cd", "1b", "1/3", "2/3", 0.1], ["Cd", "1b", "1/3", "2/3", 0.2989], ["S", "1a", 0, 0, 0.1235], ["S", "1a", 0, 0, 0.3225], ["S", "1a", 0, 0, 0.5233], ["S", "1a", 0, 0, 0.724], ["S", "1a", 0, 0, 0.9247], ["S", "1b", "1/3", "2/3", 0.025], ["S", "1b", "1/3", "2/3", 0.224], ["S", "1b", "1/3", "2/3", 0.423], ["S", "1b", "1/3", "2/3", 0.6237], ["S", "1b", "1/3", "2/3", 0.8244]], "relaxed_in": "r²SCAN+rVV10", "starting_structure": "a calculated one from the Alexandria database"}, "values": {"largest_r_pm_per_V": null, "largest_n3r_pm_per_V": null, "largest_n3r_over_the_permittivity_along_the_field_pm_per_V": null}, "ground_state": {"method": "r²SCAN+rVV10", "program": "dft", "energy_above_hull_meV_per_atom": 36, "magnetic_order": "none"}, "notes_on_the_results": {"notes": ["This run failed a check, so its figures are only in these notes, as calculated, and aren't given as values. In r²SCAN+rVV10 the gap is only 0.07 eV, under our limit of 0.3 eV, below which a response of third order may be far off. In r²SCAN+rVV10 the least direct gap is only 0.07 eV, under our limit of 0.7 eV, below which a response of third order depends strongly on the gap, and may not be converged. The program's own bound on the numerical error of its third-order response, in r²SCAN, stayed over a quarter of the largest entry on the meshes that were tried. In r²SCAN+rVV10 the gap is only 0.07 eV, under our limit of 0.1 eV, below which the response to a field may not be converged.", "The electrons' response keeps r²SCAN's own gap, which is about 0.1 eV on its k-mesh, though a mesh can miss the band edges. The cell is clamped, as above its acoustic resonances, so the part that a piezoelectric strain adds is left out.", "r in pm/V, with its electrons' and its ions' parts in brackets, and x along a and z along c: r₃₃ = +32.9 (+20.3, +12.6), r₁₃ = +3.92 (+4.68, −0.76), r₅₁ = +2.97 (+4.79, −1.82), r₂₂ = −1.18 (−0.57, −0.62), and symmetry gives the rest.", "The largest coefficient for any polarisation of the light and direction of the field is 32.9 pm/V, for light polarised along c and a field along c. The clamped permittivity along that field is 17.2.", "Of that coefficient, taken as positive, the electrons give +20.3 pm/V and the ions +12.6. The ions' largest part comes from the vibration at 179 cm⁻¹ (+11.9 pm/V, with its kinetic energy 83% on S).", "The electrons' refractive index n at low frequency is 3.175 for light polarised across c and 3.138 along it. A field E changes the refractive index n by −n³rE/2.", "The product n³r reaches 1016 pm/V, for about the same light and field as r.", "The ratio of n³r to the clamped permittivity along the field reaches 59.1 pm/V, for about the same light and field as r.", "The k-points, the basis and the real-space grids leave an error of up to about 6607% of the largest entry of χ⁽²⁾ or of the Raman tensors. That is the program's own bound, whose part from the k-points was 2 to 25 times the true error in our tests.", "Spin–orbit coupling, which this response leaves out, closes the crystal's calculated gap, and if it closes the real one these values don't hold.", "The remaining notes are on the crystal's structure and ground state.", "In r²SCAN+rVV10, a gap as narrow as this crystal's is often half the real one, or less."]}, "run_times": {"this_property": ["r²SCAN DFPT Raman tensors and χ⁽²⁾ with their ground state, 2 runs (20 atoms, 196-point k-mesh for the field's response in a reduced basis): 97 min (36 k-points) and 2.0 h (64 k-points) on 16 vCPUs (Intel Xeon).", "r²SCAN+rVV10 finite-difference Γ-point phonons with their ground state (20 atoms, 144 k-points): 14 min on 16 vCPUs (AMD EPYC).", "r²SCAN DFPT permittivity and Born charges with their ground state (20 atoms, 144 k-points, 441-point k-mesh for the density and further k-points of its own for the field's response): 4.5 min on 16 vCPUs (AMD EPYC).", "Together these used 63 vCPU-hours."]}}